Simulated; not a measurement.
{"formula": "LaSbTe", "space_group": "P4/nmm", "property": "phonon-limited electrical resistivity", "method": {"name": "An attempt at harmonic phonons and their coupling to the electrons by linear response in r²SCAN, without spin–orbit coupling", "program": "dft", "known_error": "In our tests, several metals that have been made had an imaginary phonon in PBEsol, and of the 48 that didn't, three had one in r²SCAN."}, "notes": ["The second relaxation and the linear response have no dispersion forces."], "values": {"resistivity_300K_microohm_cm": null}, "structure": {"origin_choice": 2, "cell": {"a": 4.397, "c": 9.637}, "sites": [["La", "2c", 0.25, 0.25, 0.2773], ["Sb", "2a", 0.75, 0.25, 0], ["Te", "2c", 0.25, 0.25, 0.6274]], "relaxed_in": "r²SCAN+rVV10", "starting_structure": "a calculated one from the Materials Project"}, "ground_state": {"method": "r²SCAN+rVV10", "program": "dft", "energy_above_hull_meV_per_atom": 0, "magnetic_order": "none"}, "notes_on_the_results": {"notes": ["No value is given. In r²SCAN it has an imaginary harmonic phonon, of 5.0i meV at Γ. The crystal may distort, or be held by its atoms' own motion, or the functional may be wrong. Over the two modes of that frequency, Sb has 94% of the atoms' mean square displacement. That displacement is 100% in the plane of a and b. Of the mean square motion between Sb and its nearest neighbours (Sb), 50% is along the bonds and the rest across them. For the linear response, the crystal was first relaxed again in r²SCAN, where its volume is 1.7% larger."]}, "run_times": {"this_property": ["r²SCAN single point, 2 runs (6 atoms): 6 s (64 k-points) and 12 s (486 k-points) on 4 vCPUs (AMD EPYC).", "r²SCAN relaxation (6 atoms, 196 k-points, 5 steps): 14 s on 4 vCPUs (AMD EPYC).", "r²SCAN DFPT electron–phonon coupling with its ground state, Boltzmann resistivity and Eliashberg equations, stopped early after an imaginary phonon (6 atoms, 216 k-points, 8-point q-mesh): 2.5 min on 16 vCPUs (AMD EPYC).", "Together these used 42 vCPU-minutes."]}}